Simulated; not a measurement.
{"formula": "TiPd6Tl", "space_group": "P4/mmm", "property": "relaxed structure and formation energy", "method": {"name": "r²SCAN", "program": "dft", "known_error": "On alloys and other crystals with few anions or none in our tests, it missed measured formation enthalpies by 0.05 eV per atom and volumes by 1.5% on average. Its competing phases and elements may have used any of our builds. Put on one zero, their energies agreed within 0.13 meV per atom in nine of ten, but about one magnetic run in fifty ended in another state."}, "notes": ["A learned potential took the relaxation's first steps, and DFT finished it. No distortion of lower symmetry was looked for, except any that an order of spins or orbitals brings, so the crystal may be unstable against one.", "The values with spin–orbit coupling rest on a further run, with no atom moved. All the others leave it out.", "The hull is built from a list of measured and predicted phases of these elements, in the same method. Most of those were relaxed by a learned potential and then loosely by DFT, which in a few left the potential's cell as it was.", "In our tests the cohesive energies of 22 transition metals missed by 0.4 eV per atom on average, and a compound carries its elements' errors in proportion.", "Without spin–orbit coupling, which lowers free atoms of Tl, Pb, Bi and Po, the cohesive energy is too high.", "The states at the Fermi level are averaged over about 0.1 eV.", "A label such as Pd1 counts that element's sites, in the structure's order.", "The formation energy is relative to ω-Ti (lower in r²SCAN than its usual form), fcc Pd (ferromagnetic in r²SCAN, unlike the real metal; the moments lower that metal by about 10 meV per Pd atom) and hcp Tl.", "Our list of phases has no other structure of this formula, so none was compared."], "structure": {"cell": {"a": 3.968, "c": 7.962}, "sites": [["Ti", "1a", 0, 0, 0], ["Pd", "1c", 0.5, 0.5, 0], ["Pd", "1d", 0.5, 0.5, 0.5], ["Pd", "4i", 0, 0.5, 0.2343], ["Tl", "1b", 0, 0, 0.5]], "relaxed_in": "r²SCAN", "before_relaxation": {"source": "a calculated one from the Alexandria database", "space_group": "P4/mmm", "cell": {"a": 4.007, "c": 8.022}, "sites": [["Ti", "1a", 0, 0, 0], ["Pd", "1c", 0.5, 0.5, 0], ["Pd", "1d", 0.5, 0.5, 0.5], ["Pd", "4i", 0, 0.5, 0.2343], ["Tl", "1b", 0, 0, 0.5]]}}, "values": {"formation_energy_eV_per_atom": -0.482, "energy_above_hull_meV_per_atom": 0, "cohesive_energy_eV_per_atom": 4.4, "band_gap_eV": 0.0, "states_at_fermi_level_per_eV_per_atom": 0.31, "unenhanced_sommerfeld_coefficient_mJ_per_K2_per_mol_of_atoms": 0.72, "density_g_per_cm3": 11.8, "volume_Å3_per_atom": 15.67, "magnetic_order": "none", "formation_energy_with_spin_orbit_eV_per_atom": -0.481, "band_gap_with_spin_orbit_eV": 0.0, "states_at_fermi_level_with_spin_orbit_per_eV_per_atom": 0.31, "dimensions_of_bonding": 3, "is_polar": false, "nearest_neighbours_Å": {"Pd–Pd": 2.72, "Ti–Pd": 2.72, "Pd–Tl": 2.81}, "neighbours": {"Ti": "12 Pd (8 at 2.72 and 4 at 2.81 Å) [cuboctahedron]", "Pd1": "8 Pd at 2.72 Å and 4 Ti at 2.81 Å [cuboctahedron]", "Pd2": "4 Tl at 2.81 Å and 8 Pd at 2.90 Å [cuboctahedron]", "Pd3": "2 Ti at 2.72 Å, 8 Pd (2 at 2.72, 4 at 2.81 and 2 at 2.90 Å) and 2 Tl at 2.90 Å [cuboctahedron]", "Tl": "12 Pd (4 at 2.81 and 8 at 2.90 Å) [cuboctahedron]"}, "shortest_distances_of_other_pairs_Å": {"Ti–Ti": 3.97, "Tl–Tl": 3.97, "Ti–Tl": 3.98}, "lowest_mixture_of_other_formulas": [{"formula": "Ti2Pd9Tl", "space_group": "P4/mmm", "share_of_atoms": 0.75, "formation_energy_eV_per_atom": -0.543, "structure_is_from": "Alexandria"}, {"formula": "Pd3Tl", "space_group": "I4/mmm", "share_of_atoms": 0.25, "formation_energy_eV_per_atom": -0.248, "structure_is_from": "the Materials Project"}], "energy_above_that_mixture_meV_per_atom": -13}, "notes_on_the_results": {"notes": ["The relaxed crystal is itself among the listed phases, one from Alexandria.", "No lower state came from starting with parallel or opposed spins."]}, "run_times": {"relaxation_and_ground_state": ["The learned potential PET-MAD, first guess at the structure, which DFT may not use (8 atoms): 8 s on 4 vCPUs (Intel Xeon).", "r²SCAN single point, 10 runs: from 10 s (8 atoms, 392 k-points, light settings) to 28 s (16 atoms, 150 k-points, spin-polarised, light settings) on 4 vCPUs (Intel Xeon), summing to 2.5 min.", "r²SCAN single point, 2 runs (16 atoms, spin-polarised, light settings): 12 s (196 k-points) and 22 s (150 k-points) on 16 vCPUs (Intel Xeon).", "r²SCAN relaxation (8 atoms, 294 k-points, 5 steps): 22 s on 4 vCPUs (Intel Xeon).", "r²SCAN single point with band energies (8 atoms, 384 k-points, bands at 178 k-points): 27 s on 4 vCPUs (Intel Xeon).", "r²SCAN single point with density of states (8 atoms, 144 k-points, 1,152-point k-mesh for the density of states): 24 s on 4 vCPUs (Intel Xeon).", "r²SCAN+SOC single point with density of states (8 atoms, 144 k-points, 1,152-point k-mesh for the density of states): 32 s on 16 vCPUs (Intel Xeon).", "Together these used 33 vCPU-minutes."]}}